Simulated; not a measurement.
{"formula": "BiIn2Se4I", "space_group": "Pnma", "property": "spin–orbit splittings at the band edges", "method": {"name": "r²SCAN with spin–orbit coupling", "program": "dft", "known_error": "In our tests on 11 semiconductors with no atom heavier than tellurium, r²SCAN's split-off energies were typically 5% under the measured ones (in Carrier and Wei, arXiv:cond-mat/0403409), while its gaps are usually too narrow, and its spin splittings have had only one test against measurement (Sakano et al., arXiv:1205.3005)."}, "notes": ["The bands, and so the gap, were made self-consistent with spin–orbit coupling, with no atom moved.", "The crystal has an inversion, which with time reversal keeps every level twofold, so no band's spins are split.", "Coordinates of k are in the reciprocal axes of the conventional cell.", "The remaining notes are on the crystal's structure and ground state.", "Without spin–orbit coupling, the gap in r²SCAN+rVV10 of a compound of Pb, Bi or Po can be far wider than the real one, as it is in PbTe and Bi₂Te₃.", "With spin–orbit coupling a gap in r²SCAN+rVV10 is usually too narrow, so it needn't be nearer the real one than the gap without."], "caution": "The crystal's structure or ground state is in some doubt; see the notes after the results.", "structure": {"cell": {"a": 13.706, "b": 4.102, "c": 16.82}, "sites": [["Bi", "4c", 0.0392, 0.25, 0.1116], ["In", "4c", 0.243, 0.25, 0.4981], ["In", "4c", 0.3929, 0.25, 0.8624], ["Se", "4c", 0.1074, 0.25, 0.9601], ["Se", "4c", 0.2204, 0.25, 0.3348], ["Se", "4c", 0.3236, 0.25, 0.6426], ["Se", "4c", 0.3854, 0.25, 0.0176], ["I", "4c", 0.0625, 0.25, 0.7226]], "relaxed_in": "r²SCAN+rVV10", "starting_structure": "a calculated one from the Materials Project"}, "values": {"r²SCAN_gap_without_the_coupling_eV": 1.78, "r²SCAN_gap_with_the_coupling_eV": 1.42, "valence_top_at": "Γ", "conduction_bottom_at": "near k = (0.38, 0, 0.02)", "valence_spin_splitting_meV": 0, "valence_spin_splitting_coefficient_α_eV_Å": 0, "conduction_spin_splitting_meV": 0, "conduction_spin_splitting_coefficient_α_eV_Å": 0}, "ground_state": {"method": "r²SCAN+rVV10", "program": "dft", "energy_above_hull_meV_per_atom": 0, "magnetic_order": "none"}, "notes_on_the_results": {"notes": ["Without the coupling, neither edge is a threefold level that lies clear of the other bands, so no split-off energy is given.", "The remaining notes are on the crystal's structure and ground state.", "The ground state's band edges weren't searched for again with spin–orbit coupling, so its gap with that may be too wide."]}, "run_times": {"this_property": ["r²SCAN single point, 2 runs (32 atoms): 36 s (12 k-points) and 79 s (60 k-points) on 4 vCPUs.", "r²SCAN single point with band energies (32 atoms, 12 k-points, bands at 35 k-points): 4 s on one H100 GPU.", "r²SCAN single point with band energies, 2 runs (32 atoms, 12 k-points): 21 s (bands at 15 k-points) and 38 s (bands at 24 k-points) on 16 vCPUs (AMD EPYC).", "r²SCAN+SOC single point with band energies (32 atoms, 12 k-points, with a search for the band edges over many further k-points): 2.6 min on 16 vCPUs (Intel Xeon).", "Together these used 66 vCPU-minutes and 4 s of an H100."]}}